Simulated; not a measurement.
{"formula": "PbFe2(P2O7)2", "space_group": "P-1", "property": "magnetic ordering temperature, exchange couplings and magnons", "method": {"name": "r²SCAN+U (U = 2.5 eV on Fe) fit to collinear orders' energies, with a classical Monte Carlo", "program": "The DFT code and UppASD 6.0.2", "known_error": "On oxides and fluorides with a U it was mostly too low, and came within a quarter of the measured ordering temperature for 7 of 9 in our first test but only 1 of 11 in a second, where it gave 0.1 to 2 times the measured one, and it was far too high for a ferromagnetic iodide."}, "notes": ["The couplings are from the energies of collinear orders, with the relaxed crystal held. 26 runs were made, in cells of up to 42 atoms. The k-meshes have 20 to 45 points.", "The Curie–Weiss temperature is much rougher than an ordering temperature, and can have the wrong sign where couplings compete.", "A coupling's neighbours are the number of such pairs that an atom of its first site has, on average.", "With the same couplings, quantum spins S would have mean-field and Curie–Weiss temperatures (S + 1)/S times as large as these classical ones.", "With a U the couplings and magnons may still be too strong. Classical spins order too low, which can hide that in the temperature.", "An element's sites are numbered as they come in the structure.", "The values leave out spin–orbit coupling.", "The remaining notes are on the crystal's structure and ground state.", "In our tests on oxides, the gap in r²SCAN with a U missed measured ones by 0.5 eV on average, and was about as often too wide as too narrow.", "r²SCAN+U can choose the wrong magnetic order, or give one to a crystal that really has none."], "values": {"curie_temperature_K": 31, "mean_field_temperature_K": 47, "curie_weiss_temperature_K": -60, "model_keeps_the_order": true, "magnon_bandwidth_meV": 5.5, "mean_spins_with_what_they_induce_μB": {"Fe1": 5.0, "Fe2": 5.0}, "chief_couplings": [{"pair": "Fe1–Fe1", "distance_Å": 4.82, "neighbours": 2, "spins": "parallel", "J_meV": -0.23}, {"pair": "Fe1–Fe1", "distance_Å": 7.38, "neighbours": 2, "spins": "parallel", "J_meV": -0.11}, {"pair": "Fe1–Fe1", "distance_Å": 7.89, "neighbours": 2, "spins": "parallel", "J_meV": -0.03}, {"pair": "Fe1–Fe1", "distance_Å": 9.07, "neighbours": 2, "spins": "parallel", "J_meV": -0.02}, {"pair": "Fe2–Fe2", "distance_Å": 4.82, "neighbours": 2, "spins": "parallel", "J_meV": -1.07}, {"pair": "Fe2–Fe2", "distance_Å": 7.15, "neighbours": 2, "spins": "parallel", "J_meV": -0.02}, {"pair": "Fe2–Fe2", "distance_Å": 7.38, "neighbours": 2, "spins": "parallel", "J_meV": -0.13}, {"pair": "Fe1–Fe2", "distance_Å": 5.34, "neighbours": 2, "spins": "opposed", "J_meV": -0.31}, {"pair": "Fe1–Fe2", "distance_Å": 5.46, "neighbours": 2, "spins": "opposed", "J_meV": -1.37}, {"pair": "Fe1–Fe2", "distance_Å": 6.18, "neighbours": 2, "spins": "opposed", "J_meV": -2.63}, {"pair": "Fe1–Fe2", "distance_Å": 6.33, "neighbours": 2, "spins": "opposed", "J_meV": -2.59}]}, "structure": {"cell": {"a": 4.819, "b": 7.146, "c": 7.888, "alpha": 89.71, "beta": 87.62, "gamma": 73.23}, "sites": [["Pb", "1a", 0, 0, 0], ["Fe", "1b", 0, 0, 0.5], ["Fe", "1e", 0.5, 0.5, 0], ["P", "2i", 0.0341, 0.3816, 0.2472], ["P", "2i", 0.3827, 0.2301, 0.7021], ["O", "2i", 0.0888, 0.198, 0.3501], ["O", "2i", 0.116, 0.6465, 0.9159], ["O", "2i", 0.1831, 0.0973, 0.7063], ["O", "2i", 0.191, 0.445, 0.6501], ["O", "2i", 0.3084, 0.4374, 0.2079], ["O", "2i", 0.3781, 0.8207, 0.4318], ["O", "2i", 0.4855, 0.2426, 0.8835]], "relaxed_in": "r²SCAN+U (U = 2.5 eV on Fe)", "starting_structure": "a measured one from the Crystallography Open Database"}, "ground_state": {"method": "r²SCAN+U", "program": "dft", "energy_above_hull_meV_per_atom": 0, "magnetic_order": "ferrimagnetic"}, "notes_on_the_results": {"notes": ["They are fitted to E = −Σ J e·e over pairs of unit vectors, so a positive J favours parallel spins. There are 14 couplings, out to 9.1 Å, which take in those of longer bonds. Of the couplings, 3 are too small to tell from none, and taken as none. The fit has no separate term for 2 bonds within that reach, the shortest at 7.97 Å, so their couplings are either missing or taken in by others. The fit misses the energies by 0.01 meV per spin, where those energies span 14 meV per spin.", "All of one atom's couplings add up to: Fe1 +13.0, Fe2 +11.4 meV. In such a sum each counts as positive where it favours this order. In the model, parallel spins lie 14 meV per spin above this order, with the structure held.", "In the model this order is stable against every small turn, so no spiral, canting or other order lies lower.", "The magnons are from linear spin-wave theory without anisotropy, and long waves travel at 3.5 km/s in the fastest direction and 0.52 in the slowest.", "The remaining notes are on the crystal's structure and ground state.", "Its opposed Fe moments are equal, as in an antiferromagnet, and it counts as ferrimagnetic only because no symmetry relates their sites."]}, "run_times": {"this_property": ["r²SCAN+U single point, 26 runs (spin-polarised): from 7 s (21 atoms, 45 k-points) to 27 s (42 atoms, 24 k-points) on 16 vCPUs (AMD EPYC), summing to 7.9 min.", "UppASD, classical Heisenberg Monte Carlo temperature scan with the model's ground state and spin waves (2 spins and 15 couplings per cell, supercells of some thousands of spins): 18 s on 16 vCPUs (AMD EPYC).", "Together these used 2.2 vCPU-hours."]}}